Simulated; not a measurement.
{"formula": "SrPd12B6", "space_group": "R-3m", "property": "relaxed structure and formation energy", "method": {"name": "r²SCAN", "program": "dft", "known_error": "On alloys and other crystals with few anions or none in our tests, it missed measured formation enthalpies by 0.05 eV per atom and volumes by 1.5% on average. Its competing phases and elements may have used any of our builds. Put on one zero, their energies agreed within 0.13 meV per atom in nine of ten, but about one magnetic run in fifty ended in another state."}, "notes": ["A learned potential took the relaxation's first steps, and DFT finished it. No distortion of lower symmetry was looked for, except any that an order of spins or orbitals brings, so the crystal may be unstable against one.", "The hull is built from a list of measured and predicted phases of these elements, in the same method. Most of those were relaxed by a learned potential and then loosely by DFT, which in a few left the potential's cell as it was.", "In our tests the cohesive energies of 22 transition metals missed by 0.4 eV per atom on average, and a compound carries its elements' errors in proportion.", "The states at the Fermi level are averaged over about 0.1 eV.", "A label such as Pd1 counts that element's sites, in the structure's order.", "Our list of phases has no other structure of this formula, so none was compared."], "values": {"formation_energy_eV_per_atom": -0.284, "energy_above_hull_meV_per_atom": 81, "cohesive_energy_eV_per_atom": 4.92, "band_gap_eV": 0.0, "states_at_fermi_level_per_eV_per_atom": 0.34, "unenhanced_sommerfeld_coefficient_mJ_per_K2_per_mol_of_atoms": 0.8, "density_g_per_cm3": 9.2, "volume_Å3_per_atom": 13.58, "magnetic_order": "none", "dimensions_of_bonding": 3, "is_polar": false, "nearest_neighbours_Å": {"Pd–B": 2.2, "Sr–Pd": 3.39}, "neighbours": {"Sr": "18 Pd (6 at 3.39 and 12 at 3.59 Å) and 6 B at 3.59 Å [6 more B at 3.89 Å]", "Pd1": "4 B (2 at 2.20 and 2 at 2.39 Å), 7 Pd at 2.73 to 2.82 Å and 2 Sr at 3.59 Å", "Pd2": "3 B (2 at 2.20 and 1 at 2.30 Å), 9 Pd at 2.71 to 2.86 Å and 1 Sr at 3.39 Å", "B": "7 Pd (4 at 2.20, 1 at 2.30 and 2 at 2.39 Å) and 1 Sr at 3.59 Å [BPd₇Sr square antiprism]"}, "lowest_mixture_of_other_formulas": [{"formula": "Pd2B", "space_group": "Pnnm", "share_of_atoms": 0.677, "formation_energy_eV_per_atom": -0.277, "structure_is_from": "the Materials Project"}, {"formula": "SrPd4B", "space_group": "Pnma", "share_of_atoms": 0.271, "formation_energy_eV_per_atom": -0.554, "structure_is_from": "the Materials Project"}, {"formula": "SrB6", "space_group": "Pm-3m", "share_of_atoms": 0.053, "formation_energy_eV_per_atom": -0.527, "structure_is_from": "the Materials Project"}], "energy_above_that_mixture_meV_per_atom": 81}, "structure": {"cell": {"a": 10.519, "c": 8.08}, "sites": [["Sr", "3a", 0, 0, 0], ["Pd", "18g", 0.3703, 0, 0.5], ["Pd", "18h", 0.0905, 0.9095, 0.3669], ["B", "18h", 0.1369, 0.8631, 0.6312]], "relaxed_in": "r²SCAN", "before_relaxation": {"source": "a guess, made by putting other elements into another crystal's structure, and relaxing or resizing it with learned potentials", "space_group": "R-3m", "cell": {"a": 10.496, "c": 8.085}, "sites": [["Sr", "3a", 0, 0, 0], ["Pd", "18g", 0.3715, 0, 0.5], ["Pd", "18h", 0.0909, 0.9091, 0.3676], ["B", "18h", 0.138, 0.862, 0.6309]]}}, "notes_on_the_results": {"notes": ["The formation energy is relative to fcc Sr (ferromagnetic in r²SCAN, unlike the real metal; the moments lower that metal by about 8 meV per Sr atom), fcc Pd (ferromagnetic in r²SCAN, unlike the real metal; the moments lower that metal by about 10 meV per Pd atom) and α-rhombohedral B.", "The relaxed crystal is itself among the listed phases, one built by analogy with a form of SrNi₁₂B₆.", "No lower state came from starting with parallel spins."]}, "run_times": {"relaxation_and_ground_state": ["The learned potential PET-MAD, first guess at the structure, which DFT may not use (19 atoms): 11 s on 4 vCPUs (Intel Xeon).", "r²SCAN single point, 2 runs (19 atoms): 16 s (175 k-points, light settings) and 28 s (54 k-points, spin-polarised) on 4 vCPUs (Intel Xeon).", "r²SCAN single point, 3 runs (19 atoms): from 11 s (175 k-points, spin-polarised, light settings) to 15 s (350 k-points) on 16 vCPUs (Intel Xeon), summing to 40 s.", "r²SCAN relaxation (19 atoms, 180 k-points, 4 steps): 15 s on 16 vCPUs (Intel Xeon).", "r²SCAN single point with band energies (19 atoms, 176 k-points, bands at 94 k-points): 18 s on 16 vCPUs (Intel Xeon).", "Together these used 23 vCPU-minutes."]}}